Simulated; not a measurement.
{"formula": "Hf2TiIrAu2Al3", "space_group": "Amm2", "property": "electric field gradients and quadrupole couplings", "method": {"name": "r²SCAN", "program": "dft", "known_error": "These runs use's own PAW data, which differ from the ground state's."}, "notes": ["The gradients are for atoms at rest. Vzz is the tensor's principal value of largest size. A coupling is the size of eQVzz/h, for the isotope's tabulated quadrupole moment Q (Stone, IAEA, INDC(NDS)-0833, 2021). A site's number counts its element's sites in the structure's order.", "Spin–orbit coupling is left out, which can move the gradients at and beside Hf, Ir and Au. In our tests it moved some heavy elements' by next to nothing, and Bi's in Bi₂Se₃ by over half."], "caution": "Some of these results are doubtful; see the notes after them.", "values": {"sites": {"Hf": {"Vzz_1e21_V_per_m2": -8.35, "asymmetry": 0.54, "isotope": "177Hf", "quadrupole_coupling_size_MHz": 680, "highest_NQR_line_MHz": 141}, "Ti": {"Vzz_1e21_V_per_m2": -2.08, "asymmetry": 0.6, "isotope": "49Ti", "quadrupole_coupling_size_MHz": 12.4, "highest_NQR_line_MHz": 2.56}, "Ir": {"Vzz_1e21_V_per_m2": -14.1, "asymmetry": 0.21, "isotope": "191Ir", "quadrupole_coupling_size_MHz": 278, "highest_NQR_line_MHz": 140}, "Au": {"Vzz_1e21_V_per_m2": -10.5, "asymmetry": 0.83, "Vzz_axis": "along a", "isotope": "197Au", "quadrupole_coupling_size_MHz": 139, "highest_NQR_line_MHz": 77.0}, "Al1": {"Vzz_1e21_V_per_m2": -0.84, "asymmetry": 0.84, "isotope": "27Al", "quadrupole_coupling_size_MHz": 2.96, "highest_NQR_line_MHz": 0.804}, "Al2": {"Vzz_1e21_V_per_m2": -1.46, "asymmetry": 0.45, "isotope": "27Al", "quadrupole_coupling_size_MHz": 5.16, "highest_NQR_line_MHz": 1.49}}}, "structure": {"cell": {"a": 4.076, "b": 11.442, "c": 6.685}, "sites": [["Hf", "4d", 0, 0.2046, 0], ["Ti", "2a", 0, 0, 0.3908], ["Ir", "2a", 0, 0, 0.7851], ["Au", "4e", 0.5, 0.163, 0.2954], ["Al", "2b", 0.5, 0, 0.0337], ["Al", "4e", 0.5, 0.1209, 0.6714]], "relaxed_in": "r²SCAN", "starting_structure": "a calculated one from the Open Quantum Materials Database"}, "ground_state": {"method": "r²SCAN", "program": "dft", "energy_above_hull_meV_per_atom": 11, "magnetic_order": "none"}, "notes_on_the_results": {"notes": ["By Löwdin's projections in the DFT code, Au's d orbitals hold 9.44 electrons, and dxy + dx²−y² − (dxz + dyz)/2 − dz² is 0.00, with z along the axis of Vzz. These counts move charge from anions to cations, so they compare only between sites with like neighbours, and to about 0.03 electron. A positive imbalance makes Vzz more positive, but uneven p orbitals, which aren't counted, often outweigh it.", "The gradient at Au is less sure than the known error says. Those of linear gold(I) were 11 to 38% too small, and those of square-planar gold(III) up to 1.9 mm/s off, most of all where the measured one is near zero.", "The gradient at Ir is less sure than the known error says.", "At Hf, Ti, Ir, Al1 and Al2, a coarser mesh of k-points may change the gradient by up to a quarter, or by 0.04 × 10²¹ V/m² where it is small.", "Where the asymmetry is near 1, Vzz's sign and axis say little."]}, "run_times": {"this_property": ["r²SCAN single point with electric field gradients (9 atoms, 2,496 k-points): 5.8 min on 4 vCPUs (Intel Xeon).", "r²SCAN single point with electric field gradients on a coarser k-mesh as a check (9 atoms, 1,152 k-points): 61 s on 4 vCPUs (Intel Xeon).", "r²SCAN single point (9 atoms, 576 k-points): 61 s on 4 vCPUs (AMD EPYC).", "Together these used 31 vCPU-minutes."]}}